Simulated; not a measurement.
{"formula": "LiHI", "space_group": "C2/m", "property": "effective masses", "method": {"name": "r²SCAN+rVV10 without spin–orbit coupling or phonons, as the bare bands' conductivity masses, averaged over each edge's carriers at 300 K", "program": "The DFT code and BoltzTraP2 26.3.1", "known_error": "We have no test on bands as narrow as its holes', whose masses depend strongly on the functional, and whose real carriers often hop as small polarons, while in our tests the electrons' masses of 12 semiconductors were 8% off HSE06's."}, "notes": ["The layers lie in the ab plane.", "A carrier's mass is the harmonic mean over directions.", "The distance to the next band is the least at one k-point, among the states within 0.1 eV of the edge.", "Spin–orbit coupling on its heavy atoms can change the masses markedly.", "Coordinates of k are in the reciprocal axes of the conventional cell.", "The remaining notes are on the crystal's structure and ground state.", "The gap in r²SCAN+rVV10 is typically 20 to 30% too narrow, by our tests.", "With spin–orbit coupling a gap in r²SCAN+rVV10 is usually too narrow, so it needn't be nearer the real one than the gap without."], "values": {"electron_mass_mₑ": 0.55, "electron_masses_by_direction_mₑ": {"at 7° from [10−1]": 0.97, "across that direction": 0.45}, "electron_mass_within_layers_mₑ": 0.5, "electron_density_of_states_mass_mₑ": 0.59, "effective_density_of_conduction_states_at_300_K_per_cm3": 1.1e+19, "conduction_bottom_at": "zone-boundary point k = (1, 0, −0.5)", "distance_to_the_next_conduction_band_eV": 1.38, "hole_mass_mₑ": 6.4, "hole_masses_by_direction_mₑ": {"at 16° from the normal to the bc plane": 4.2, "along b": 5.7, "at 16° from c": 18}, "hole_mass_within_layers_mₑ": 5.0, "hole_density_of_states_mass_mₑ": 12, "effective_density_of_valence_states_at_300_K_per_cm3": 1e+21, "valence_top_at": "near k = (0, 0.1, 0.5)", "distance_to_the_next_valence_band_eV": 0.0}, "structure": {"cell": {"a": 7.978, "b": 4.623, "c": 8.465, "beta": 90.56}, "sites": [["Li", "4i", 0.1664, 0, 0.373], ["H", "4i", 0.4593, 0, 0.9782], ["I", "4i", 0.1685, 0, 0.7061]], "relaxed_in": "r²SCAN+rVV10", "starting_structure": "a calculated one from the Alexandria database"}, "ground_state": {"method": "r²SCAN+rVV10", "program": "dft", "energy_above_hull_meV_per_atom": 29, "magnetic_order": "none"}, "run_times": {"this_property": ["r²SCAN+rVV10 single point with band energies, 2 runs (6 atoms, 60 k-points): 6 s (bands at 1 k-point) and 12 s (bands at 98 k-points) on 4 vCPUs (Intel Xeon).", "r²SCAN+rVV10 single point with band energies, 4 runs (6 atoms, 60 k-points): from 6 s (bands at 320 k-points) to 8 s (bands at 259 k-points) on 16 vCPUs (Intel Xeon), summing to 28 s.", "BoltzTraP2, band interpolation and Boltzmann transport (6 atoms, 6 bands, 620 irreducible k-points): 7 s on 4 vCPUs (AMD EPYC).", "Together these used 9.1 vCPU-minutes."]}}